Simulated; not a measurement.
{"formula": "Ba2SiO4", "space_group": "Pnma", "property": "core-level shift in X-ray photoemission", "of": {"line": "Si 2p", "reference": "silicon, in space group 227"}, "method": {"name": "r²SCAN without spin–orbit coupling, with a core electron taken out of one atom in a supercell of 56 atoms, and the valence electrons relaxed (ΔSCF). Our own script subtracts the reference crystal's result", "program": "VASP 6.6.1, with our DFT code and pydefect 0.10.1 for a charged supercell's images", "known_error": "In our tests on 16 lines of oxides with a gap, 11 shifts were 0.4 to 1.5 eV above the measured ones, by 1.1 on average, and the others, which were Ti's and those of the narrow-gap Bi₂O₂Se, were up to 0.8 below them."}, "notes": ["The hole leaves the supercell charged. The screening part includes a correction of +0.63 eV for its periodic images, with the electrons' permittivity of 3.3 to 3.4 that our DFT code gives in r²SCAN.", "Where Si is bonded to oxygen or fluorine, as here, its line is less sure than usual. In our tests on oxides, a second code's shifts differed from VASP's by 0.3 to 0.5 eV.", "Counted from the valence band's top, as the known error's measurements of such crystals are too, a shift tells as much of that top as of the atom's charge. Counted from the Fermi level, as most spectra are, the line would lie higher by up to that top's real distance from the conduction band. The top is r²SCAN's, whose error differs between kinds of state, so a small shift between two crystals with unlike tops may be the functional's.", "The reference is counted from its valence band's top, so the shift is higher than it would be from its Fermi level, by up to its gap. The reference's hole is corrected for its periodic images, and that is subtracted with it.", "A positive shift is a higher binding energy than the reference's. The initial-state part is from the level's depth in the ground state, and the screening part is positive where the hole is screened less well than in the reference. Satellites, vibrations and surfaces are left out.", "The level's depth is from the crystal's own cell, and the screening part from two runs of the supercell with the same settings, with the hole and without. There the hole's atom is a species of its own, and the others may have softer PAW files.", "The reference was calculated at its measured structure.", "The remaining notes are on the crystal's structure and ground state.", "The gap in r²SCAN is typically 20 to 30% too narrow, by our tests."], "structure": {"cell": {"a": 7.521, "b": 5.802, "c": 10.257}, "sites": [["Ba", "4c", 0.0086, 0.25, 0.1943], ["Ba", "4c", 0.3389, 0.25, 0.9155], ["Si", "4c", 0.272, 0.25, 0.5794], ["O", "4c", 0.1941, 0.25, 0.4291], ["O", "4c", 0.4885, 0.25, 0.584], ["O", "8d", 0.1929, 0.0189, 0.6498]], "relaxed_in": "r²SCAN", "starting_structure": "a calculated one from the Materials Project"}, "values": {"binding_energy_from_the_valence_band_top_eV": 98.49, "binding_energy_shift_eV": -0.3, "initial_state_part_eV": -2.32, "screening_part_eV": 2.02, "counted_from": "the valence band's top", "reference_counted_from": "the valence band's top"}, "ground_state": {"method": "r²SCAN", "program": "our DFT code", "energy_above_hull_meV_per_atom": 0, "magnetic_order": "none"}, "run_times": {"this_property": ["Our DFT code, r²SCAN DFPT permittivity and Born charges with their ground state (28 atoms, 24 k-points, 24-point k-mesh for the density and further k-points of its own for the field's response): 16 s on 16 vCPUs (AMD EPYC).", "Our DFT code, r²SCAN DFPT permittivity and Born charges with their ground state (2 atoms, 9×9×9 k-mesh, 9×9×9 k-mesh for the density and further k-points of its own for the field's response): 3 s on 4 vCPUs (AMD EPYC).", "pydefect, image-charge correction, 2 runs: 2 s each on 4 vCPUs (AMD EPYC).", "Its runs, timed or not, include those on its reference."]}}